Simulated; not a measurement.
{"formula": "SrNi4In6", "space_group": "I-42m", "property": "plasma frequency and Fermi velocity", "method": {"name": "r²SCAN", "program": "The DFT code and BoltzTraP2 26.3.1", "known_error": "In our tests on 28 metals, its plasma frequencies missed the measured ones by 13% in the median and were mostly too high, most of all in the magnets Fe and FeSn, at 1.7 and 2.6 times the measured."}, "notes": ["BoltzTraP2 interpolated the bands from 244 irreducible k-points. The sums over the Fermi surface are at 300 K, without spin–orbit coupling. The plasma frequency is Drude's, unscreened. All electrons are taken to have one mean free path λ, which isn't calculated. Correlations that make electrons heavier are left out."], "values": {"plasma_frequency_eV": 1.87, "rms_fermi_velocity_1e5_m_per_s": 2.31, "resistivity_times_mean_free_path_1e-16_ohm_m2": 34.7, "lowest_plasma_frequency_eV": 1.78, "highest_plasma_frequency_eV": 1.92, "resistivity_times_mean_free_path_along_best_axis_1e-16_ohm_m2": 33.6, "resistivity_times_mean_free_path_along_worst_axis_1e-16_ohm_m2": 37.3}, "structure": {"cell": {"a": 6.727, "c": 9.562}, "sites": [["Sr", "2a", 0, 0, 0], ["Ni", "8i", 0.1563, 0.1563, 0.4267], ["In", "4c", 0, 0.5, 0], ["In", "8i", 0.1847, 0.1847, 0.7084]], "relaxed_in": "r²SCAN", "starting_structure": "a calculated one from the Alexandria database"}, "ground_state": {"method": "r²SCAN", "program": "dft", "energy_above_hull_meV_per_atom": 41, "magnetic_order": "none"}, "notes_on_the_results": {"notes": ["The plasma frequency is 1.92 eV in the ab plane and 1.78 along c, with a root mean square of 1.87. On their own k-mesh, these sums have 0.50 states per eV and atom at the Fermi level.", "The resistivity times λ is 33.6 × 10⁻¹⁶ Ω m² in the ab plane and 37.3 along c, with a harmonic mean of 34.7."]}, "run_times": {"this_property": ["r²SCAN single point with band energies (11 atoms, 200 k-points, bands at 40 k-points): 29 s on 4 vCPUs (AMD EPYC).", "r²SCAN single point with band energies, 4 runs (11 atoms, 200 k-points): from 13 s (bands at 102 k-points) to 58 s (bands at 320 k-points) on 16 vCPUs (AMD EPYC), summing to 2.0 min.", "BoltzTraP2, band interpolation and Boltzmann transport, 3 runs (11 atoms, 8 bands): from 4 s (40 irreducible k-points) to 5 s (244 irreducible k-points) on 4 vCPUs (AMD EPYC), summing to 13 s.", "Together these used 35 vCPU-minutes."]}}